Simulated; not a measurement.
{"material": "amorphous SiO₂/largely crystalline HfO₂ with an oxide layer of 75% Ga and 25% Eu", "family": "dipole layers between amorphous silica and largely crystalline hafnia", "design": {"dopant": "Eu", "codopant": "Ga", "share": 75}, "added_cations_1e14_per_cm2": {"Eu": 1.81, "Ga": 5.44}, "method": "Learned potentials made this structure. NEP89 quenched the two films, and PET-MAD relaxed them, and then, with every mass set to 25 u, melted the middle of the stack at 5000 K, held it at 3200 K for 4.5 ps, cooled it to 1400 K in 9 ps and then to 100 K, and relaxed it. r²SCAN in VASP at 420 eV (PAW, Γ point, dipole correction) then relaxed it for up to 12 steps, towards 0.12 eV/Å. Atoms tagged 0 stayed where the potentials put them, and those tagged 2 moved as one body. A threshold shift is the vacuum step of a blank, which is the same stack with a layer of HfO₂, less this stack's. The learned potential is poor for open 4f shells, so it melted Y in place of Eu, and only the DFT relaxation tells the two apart. There Eu is trivalent, with its 4f electrons held in the core, so their levels are left out of the gap. Our DFT code has no PAW file of Eu, Gd or Yb with 4f in the core, so VASP calculated these cells. The undoped ones are our DFT code's.", "check_against_measurements": "This method missed its check: for six elements, differences between mean shifts were 0.32 V off, where 0.25 was allowed and predicting no change gives 0.44. That supports a large change's direction, and not its size. The other quantities are unchecked. No measured shift was compared for Eu. No measured shift was compared for Ga.", "limits": "There is no silicon channel, gate metal or fixed charge, and the layer was put at the interface by hand. The potentials have no explicit long-range electrostatics. PET-MAD's energies favour large dipoles more than r²SCAN's do, so it probably exaggerates differences between layers. The slab's free faces can set its gap. The melt's height is fixed by an assumed volume for each oxide, which the added thickness mostly repeats.", "note": "This is one small glass. Its step scatters from glass to glass by 0.6 to 1.2 V, depending on the layer, so only the mean of many is a prediction. A state's shares are of its weight inside VASP's PAW spheres, and another division would give other shares.", "zero_of_the_shifts": "The blank only adds HfO₂ to HfO₂, which should shift nothing, yet its vacuum step lies 0.26 ± 0.05 V from that of the stack with no layer, for an unknown cause. So the zero of these shifts is unsure by about that much, and those from the blank were mostly more negative than the measured ones. This layer's mean shift is negative from the blank and positive from the stack with no layer, so the calculation doesn't show which way it moves a threshold.", "threshold_shift_of_all_cells_V": {"mean": -0.096, "standard_error": 0.076, "cells": 128, "mean_from_the_stack_with_no_layer": 0.169}, "r2SCAN": {"vacuum_step_hafnia_less_silica_eV": -1.488, "slab_gap_eV": 3.817, "highest_filled_state_shares": {"Si": 0.0, "O": 0.94, "Hf": 0.06, "Eu": 0.0, "Ga": 0.0}, "lowest_empty_state_shares": {"Si": 0.01, "O": 0.38, "Hf": 0.28, "Eu": 0.03, "Ga": 0.3}, "threshold_shift_V": -0.444, "largest_force_left_eV_per_angstrom": 0.112, "dopants": {"Eu": {"effective_coordination_number": 4.23, "oxygen_bond_angstrom": 2.289, "share_of_its_oxygens_on_Si": 0.4, "share_of_its_oxygens_on_Hf": 0.7}, "Ga": {"effective_coordination_number": 3.92, "oxygen_bond_angstrom": 1.868, "share_of_its_oxygens_on_Si": 0.37, "share_of_its_oxygens_on_Hf": 0.68}}, "Si_O_Si_bridges": 42, "oxygens_on_one_Si": 12, "O_O_bonds": 0}, "structure_from_the_learned_potentials": {"cell_angstrom": [10.5, 10.5, 29.0], "elements": "Si O O O O Si Si O O O Si O Si O O Si Si O Si Si O O O O O O O Si O O Si O O O O O O O Si O Si Si O O Si O Si O O O O Si O O O O Si O O O Si O O Si O O Si O O Si Si Si O Hf Hf O O O O O O O O Hf O Hf O O O O O Hf O Hf O Hf O O O O O Hf Hf O O Hf Hf O O O O O Hf Hf O O O O Hf Hf O O O O Hf Hf O O O O Hf Hf O O Hf Hf O Hf Hf O O O Hf O O Eu Ga O O O Ga O Ga O O O Ga O Ga O O O Ga Eu", "tags": "00000101101101110010101010110010110000110110010101101101111000011010010022122212111111222121212112212111221211122211112212211211122222211221221111111111111111111111", "positions_angstrom": [[2.89, 8.423, 5.897], [7.888, 6.806, 6.245], [8.286, 2.009, 7.224], [9.665, 8.575, 5.749], [4.387, 8.602, 5.322], [9.351, 3.174, 11.925], [6.776, 9.222, 8.778], [4.155, 3.605, 9.798], [0.085, 4.135, 12.377], [8.072, 8.752, 7.915], [1.3, 10.217, 12.388], [1.031, 6.654, 12.565], [1.938, 3.24, 6.964], [6.95, 0.086, 9.598], [8.696, 8.42, 11.928], [8.962, 5.352, 10.006], [1.843, 8.073, 8.438], [3.144, 2.26, 6.484], [7.404, 7.601, 11.336], [1.388, 6.0, 6.439], [6.753, 4.745, 17.944], [4.971, 0.527, 5.732], [2.628, 9.33, 12.344], [1.742, 9.541, 5.54], [6.498, 7.402, 12.66], [8.966, 5.626, 8.433], [7.86, 6.141, 10.848], [4.981, 6.95, 12.98], [0.643, 9.047, 7.897], [0.4, 2.81, 6.66], [0.413, 1.314, 10.252], [2.182, 4.626, 6.201], [6.584, 10.484, 12.237], [8.53, 2.852, 13.297], [7.006, 9.18, 5.487], [5.868, 2.868, 6.176], [1.496, 6.551, 7.97], [10.315, 5.756, 6.141], [3.466, 8.775, 11.076], [6.611, 8.154, 10.014], [8.16, 8.385, 6.32], [7.168, 5.386, 16.484], [9.744, 1.681, 11.373], [10.125, 0.452, 6.269], [8.85, 5.644, 6.81], [1.728, 2.228, 10.567], [0.329, 9.528, 6.359], [2.403, 8.273, 9.934], [4.987, 1.571, 8.236], [8.74, 3.831, 10.561], [4.16, 7.456, 11.684], [9.874, 1.693, 7.241], [0.832, 10.364, 10.821], [4.515, 9.954, 10.616], [2.157, 7.042, 5.462], [0.42, 7.746, 17.44], [5.906, 0.34, 10.852], [2.239, 4.78, 10.997], [10.01, 1.601, 15.33], [5.635, 9.435, 7.652], [4.702, 1.822, 6.643], [6.578, 3.609, 8.538], [3.113, 8.473, 7.514], [0.876, 5.375, 11.631], [10.439, 5.849, 10.401], [1.97, 3.516, 8.549], [2.562, 3.532, 10.028], [10.328, 1.296, 8.726], [8.047, 4.34, 6.346], [5.42, 2.719, 9.328], [7.188, 3.207, 7.068], [5.518, 9.542, 6.038], [3.471, 2.11, 21.851], [10.47, 0.639, 23.244], [3.585, 8.038, 19.175], [6.966, 2.109, 21.855], [5.215, 4.597, 23.62], [5.221, 7.038, 23.671], [8.413, 8.42, 20.002], [5.222, 9.846, 23.617], [1.807, 7.252, 15.368], [3.626, 7.828, 17.072], [8.208, 2.503, 16.836], [3.986, 0.956, 17.852], [4.6, 10.365, 16.046], [0.106, 6.297, 16.015], [10.467, 4.637, 21.664], [10.465, 7.361, 21.858], [10.476, 9.888, 21.659], [1.283, 5.107, 17.798], [1.723, 9.843, 23.615], [9.741, 1.056, 17.445], [3.468, 4.638, 21.665], [3.585, 4.281, 19.579], [10.468, 2.112, 21.857], [6.756, 2.564, 18.393], [1.735, 8.079, 20.012], [3.469, 7.358, 21.861], [8.716, 4.597, 23.619], [8.588, 3.666, 19.814], [6.973, 7.356, 21.852], [1.986, 3.642, 16.64], [10.349, 8.224, 19.296], [0.338, 2.647, 17.887], [1.723, 1.785, 23.667], [3.471, 0.639, 23.242], [6.041, 8.78, 15.88], [8.714, 7.041, 23.678], [8.814, 5.224, 16.455], [7.406, 9.694, 14.909], [1.706, 3.673, 20.118], [3.475, 9.883, 21.66], [6.969, 5.891, 23.248], [8.717, 3.227, 22.146], [5.371, 3.466, 19.929], [0.09, 9.519, 13.241], [4.759, 5.385, 13.162], [2.74, 1.86, 15.787], [6.968, 0.641, 23.246], [8.718, 8.477, 22.143], [5.311, 8.568, 20.009], [1.716, 4.593, 23.619], [8.722, 9.85, 23.611], [3.985, 6.091, 19.098], [9.001, 3.404, 15.238], [1.718, 8.474, 22.143], [3.191, 2.847, 18.152], [9.614, 6.139, 19.282], [5.019, 2.512, 13.879], [5.216, 1.79, 23.674], [5.218, 3.229, 22.146], [5.222, 8.475, 22.144], [1.712, 7.036, 23.673], [6.969, 9.887, 21.662], [10.464, 5.889, 23.249], [6.947, 9.87, 19.455], [10.213, 10.042, 18.601], [1.719, 3.227, 22.144], [3.466, 5.889, 23.251], [3.624, 4.778, 15.733], [8.716, 1.79, 23.673], [6.97, 4.634, 21.664], [10.494, 4.298, 19.305], [6.562, 6.833, 16.28], [9.562, 7.059, 14.594], [7.526, 5.731, 19.786], [1.27, 0.975, 14.961], [5.761, 1.953, 10.705], [5.479, 0.88, 19.134], [2.901, 9.839, 18.265], [1.906, 8.779, 16.747], [0.433, 4.248, 15.38], [5.103, 4.206, 14.458], [4.635, 7.628, 14.467], [8.044, 1.003, 18.804], [1.598, 1.071, 13.21], [10.126, 7.723, 13.02], [6.824, 4.375, 15.237], [3.51, 6.639, 15.625], [0.934, 10.227, 16.223], [5.45, 2.188, 16.886], [6.673, 9.156, 17.687], [4.673, 1.495, 15.235], [8.401, 10.475, 13.228]]}, "structure_after_r2SCAN": {"cell_angstrom": [10.5, 10.5, 29.0], "elements": "Si O O O O Si Si O O O Si O Si O O Si Si O Si Si O O O O O O O Si O O Si O O O O O O O Si O Si Si O O Si O Si O O O O Si O O O O Si O O O Si O O Si O O Si O O Si Si Si O Hf Hf O O O O O O O O Hf O Hf O O O O O Hf O Hf O Hf O O O O O Hf Hf O O Hf Hf O O O O O Hf Hf O O O O Hf Hf O O O O Hf Hf O O O O Hf Hf O O Hf Hf O Hf Hf O O O Hf O O Eu Ga O O O Ga O Ga O O O Ga O Ga O O O Ga Eu", "tags": "00000101101101110010101010110010110000110110010101101101111000011010010022122212111111222121212112212111221211122211112212211211122222211221221111111111111111111111", "positions_angstrom": [[2.89, 8.423, 5.897], [7.888, 6.806, 6.245], [8.286, 2.009, 7.224], [9.665, 8.575, 5.749], [4.387, 8.602, 5.322], [9.328, 3.156, 11.878], [6.776, 9.222, 8.778], [4.162, 3.609, 9.791], [0.043, 4.123, 12.366], [8.072, 8.752, 7.915], [1.314, 10.196, 12.346], [1.043, 6.635, 12.549], [1.938, 3.24, 6.964], [6.96, 0.088, 9.595], [8.716, 8.429, 11.892], [8.964, 5.345, 9.998], [1.843, 8.073, 8.438], [3.144, 2.26, 6.484], [7.421, 7.606, 11.326], [1.388, 6.0, 6.439], [6.631, 4.699, 17.772], [4.971, 0.527, 5.732], [2.674, 9.354, 12.326], [1.742, 9.541, 5.54], [6.507, 7.415, 12.648], [8.966, 5.626, 8.433], [7.878, 6.137, 10.859], [4.983, 6.951, 12.91], [0.643, 9.047, 7.897], [0.4, 2.81, 6.66], [0.43, 1.286, 10.234], [2.182, 4.626, 6.201], [6.573, 10.477, 12.231], [8.465, 2.829, 13.218], [7.006, 9.18, 5.487], [5.868, 2.868, 6.176], [1.496, 6.551, 7.97], [10.315, 5.756, 6.141], [3.482, 8.793, 11.038], [6.621, 8.155, 10.012], [8.16, 8.385, 6.32], [7.096, 5.364, 16.342], [9.763, 1.673, 11.347], [10.125, 0.452, 6.269], [8.85, 5.644, 6.81], [1.763, 2.176, 10.536], [0.329, 9.528, 6.359], [2.394, 8.285, 9.93], [4.987, 1.571, 8.236], [8.733, 3.812, 10.512], [4.188, 7.472, 11.611], [9.874, 1.693, 7.241], [0.827, 10.325, 10.787], [4.516, 9.977, 10.573], [2.157, 7.042, 5.462], [0.338, 7.723, 17.342], [5.911, 0.347, 10.844], [2.232, 4.726, 11.02], [9.89, 1.557, 15.194], [5.635, 9.435, 7.652], [4.702, 1.822, 6.643], [6.578, 3.609, 8.538], [3.113, 8.473, 7.514], [0.874, 5.348, 11.629], [10.45, 5.815, 10.389], [1.97, 3.516, 8.549], [2.572, 3.506, 10.024], [10.328, 1.296, 8.726], [8.047, 4.34, 6.346], [5.425, 2.721, 9.325], [7.188, 3.207, 7.068], [5.518, 9.542, 6.038], [3.379, 2.09, 21.68], [10.378, 0.62, 23.073], [3.502, 8.024, 19.051], [6.874, 2.09, 21.684], [5.123, 4.578, 23.45], [5.129, 7.019, 23.501], [8.314, 8.398, 19.847], [5.13, 9.827, 23.446], [1.721, 7.217, 15.282], [3.553, 7.803, 16.972], [8.129, 2.492, 16.717], [3.899, 0.947, 17.717], [4.526, 10.334, 15.919], [0.043, 6.256, 15.947], [10.375, 4.618, 21.493], [10.373, 7.341, 21.688], [10.383, 9.869, 21.489], [1.229, 5.077, 17.674], [1.631, 9.824, 23.444], [9.649, 1.024, 17.322], [3.376, 4.619, 21.494], [3.49, 4.273, 19.427], [10.376, 2.093, 21.687], [6.67, 2.541, 18.256], [1.65, 8.083, 19.865], [3.376, 7.339, 21.69], [8.624, 4.578, 23.448], [8.499, 3.643, 19.648], [6.88, 7.337, 21.681], [1.939, 3.626, 16.509], [10.259, 8.212, 19.177], [0.241, 2.622, 17.741], [1.63, 1.766, 23.496], [3.379, 0.62, 23.071], [5.974, 8.77, 15.767], [8.622, 7.022, 23.508], [8.743, 5.202, 16.37], [7.402, 9.722, 14.937], [1.614, 3.656, 19.962], [3.382, 9.864, 21.489], [6.877, 5.871, 23.077], [8.625, 3.208, 21.975], [5.27, 3.453, 19.776], [0.136, 9.482, 13.224], [4.758, 5.386, 13.066], [2.659, 1.836, 15.684], [6.875, 0.622, 23.075], [8.626, 8.458, 21.972], [5.23, 8.544, 19.868], [1.624, 4.574, 23.449], [8.63, 9.83, 23.44], [3.923, 6.085, 18.985], [8.929, 3.4, 15.149], [1.626, 8.455, 21.972], [3.113, 2.83, 18.021], [9.548, 6.118, 19.122], [4.927, 2.488, 13.739], [5.124, 1.771, 23.503], [5.125, 3.21, 21.975], [5.129, 8.456, 21.974], [1.62, 7.016, 23.502], [6.877, 9.867, 21.492], [10.372, 5.87, 23.078], [6.846, 9.856, 19.314], [10.11, 10.015, 18.475], [1.627, 3.208, 21.973], [3.373, 5.869, 23.08], [3.553, 4.752, 15.605], [8.624, 1.77, 23.502], [6.877, 4.615, 21.493], [10.402, 4.271, 19.156], [6.494, 6.813, 16.138], [9.495, 6.991, 14.518], [7.394, 5.791, 19.611], [1.171, 0.96, 14.866], [5.776, 1.959, 10.7], [5.398, 0.865, 18.984], [2.841, 9.828, 18.142], [1.818, 8.759, 16.658], [0.358, 4.218, 15.297], [5.045, 4.174, 14.346], [4.576, 7.639, 14.374], [7.946, 0.965, 18.645], [1.557, 1.086, 13.124], [10.121, 7.702, 12.987], [6.795, 4.351, 15.085], [3.442, 6.628, 15.512], [0.842, 10.218, 16.137], [5.365, 2.174, 16.75], [6.544, 9.085, 17.586], [4.584, 1.472, 15.108], [8.436, 10.55, 13.252]]}, "run_times": ["melt and quench of 2 cells with the learned potential PET-MAD, 64 runs (164 atoms): 3,142 to 5,667 s each on 4 vCPUs (AMD EPYC).", "r²SCAN relaxation in VASP, 128 runs (164 atoms): 1,102 to 7,473 s each on 16 vCPUs (AMD EPYC, Intel Xeon).", "HSE06 single point in VASP, 4 runs (164 atoms): 1,458 to 1,995 s each on 16 vCPUs (AMD EPYC, Intel Xeon)."]}